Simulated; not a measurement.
{"formula": "K2ErPuTe4", "space_group": "P2/m", "property": "band gap", "method": {"name": "HSE06, without phonons or spin–orbit coupling", "program": "our DFT code", "known_error": "We have no test on such magnets, and in our tests on four magnetic dioxides of actinides HSE06 missed the measured gap by 0.3 eV on average."}, "notes": ["Whether the gap is direct is judged in the zone of the magnetic cell, which is twice as large as the crystal's primitive cell and folds its bands.", "Real 4f levels can lie within the gap, and absorb light below it.", "HSE06 with spin–orbit coupling isn't set up here for magnets.", "Spin–orbit coupling, which is left out, splits a partly filled f shell, and may change this gap markedly.", "The remaining notes are on the crystal's structure and ground state.", "Er is calculated as trivalent, with its 4f electrons held in the core, so their moment and levels are left out. Its PAW file is pslibrary's, regenerated with an added f projector that was set by agreement with VASP.", "A partly filled 5f shell has several states in r²SCAN, and a calculation can end in one that is up to 0.1 eV per atom above the lowest, with another gap and another ranking of the magnetic orders.", "The ground state's values with spin–orbit coupling are our DFT code's without it, plus the changes that VASP finds in r²SCAN, since our DFT code can't add it with our PAW files that hold 4f electrons in the core.", "r²SCAN+rVV10 can choose the wrong magnetic order, or give one to a crystal that really has none."], "caution": "The crystal's structure or ground state is in some doubt; see the notes after the results.", "values": {"band_gap_eV": 1.91, "gap_type": "indirect, but nearly direct", "least_direct_gap_eV": 1.93, "band_gap_with_spin_orbit_eV": null}, "structure": {"cell": {"a": 7.836, "b": 4.486, "c": 8.466, "beta": 107.77}, "sites": [["K", "1a", 0, 0, 0], ["K", "1e", 0.5, 0.5, 0], ["Er", "1f", 0, 0.5, 0.5], ["Pu", "1g", 0.5, 0, 0.5], ["Te", "2m", 0.2294, 0, 0.7104], ["Te", "2n", 0.2545, 0.5, 0.2869]], "relaxed_in": "r²SCAN+rVV10", "starting_structure": "a calculated one from the Alexandria database"}, "ground_state": {"method": "r²SCAN+rVV10", "program": "our DFT code", "energy_above_hull_meV_per_atom": 2, "band_gap_eV": 0.77, "band_gap_with_spin_orbit_eV": 0.63, "magnetic_order_without_4f_moments": "antiferromagnetic"}, "notes_on_the_results": {"notes": ["The remaining notes are on the crystal's structure and ground state.", "The ground state's moments on plutonium are the spins alone, without the orbital moments that spin–orbit coupling brings. The real moments on plutonium, and their order, may be quite different, or they may vanish.", "The ground state's band edges weren't searched for again with spin–orbit coupling, so its gap with that may be too wide."]}, "run_times": {"this_property": ["Our DFT code, HSE06 single point with band energies, 2 runs (16 atoms, 18 k-points, bands at 6 k-points, spin-polarised): 7.4 to 9.8 min each on 32 vCPUs.", "Our DFT code, PBEsol+U single point, 2 runs (16 atoms, 6 k-points, spin-polarised): 26 to 85 s each on 4 vCPUs (Intel Xeon).", "Our DFT code, PBEsol+U search for the lowest filling of the orbitals (16 atoms, 6 k-points, spin-polarised, light settings): 3.5 min on 4 vCPUs (Intel Xeon).", "Together these used 9.5 vCPU-hours."]}}